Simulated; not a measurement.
{"material": "amorphous B₈₀N₁₅H₅ at 2.485 g/cm³", "family": "covalent amorphous films", "design": {"base": "B", "second": "H", "second_percent": 5, "third": "N", "third_percent": 15, "fourth": null, "fourth_percent": 0, "packing": 92}, "nominal_atomic_percent": {"B": 80.0, "H": 5.0, "N": 15.0}, "method": "One cell of this glass, which learned potentials quenched from the melt and DFT then relaxed. One cell's values scatter about the glass's. Springs hindered gas molecules from forming while it was hot, and where there is Si they also hinder any O from bonding to C or H. The density is an input. So fast a quench leaves far more dangling bonds than a real film has, and the composition may really crystallise or unmix. VASP then calculated the cells in r²SCAN+rVV10 at one k-point, without spin. A cell counts as relaxed if no force is over 0.15 eV/Å. A learned potential proposes how the ions follow a strain or a field, and directions in which it slides are pinned. That can leave one cell's modulus a fifth too high. The moduli are Voigt's averages, an upper bound. Neighbours are counted within 0.4 Å of the sum of their covalent radii but not across four-membered rings, and their means are over the atoms other than hydrogen. The mean bond length averages each kind of bond's median, and leaves out bonds to hydrogen. The formation energy is from the elements' crystals and molecules, whose runs had their own cutoff and k-meshes, with no correction. The electrons' responses are plain r²SCAN's. The spectrum is of independent electrons on a finer mesh, with the empty bands raised by HSE06's shift. The index is at 633 nm, from ε∞ in a finite field, with that spectrum's dispersion. A defect's absorption can pull a cell's index below √ε∞.", "check_against_measurements": {"summary": "Against measurements on deposited films, at their measured densities, this method's mean error, and its root-mean-square error in a change, were: Young's modulus 15% high and 31% (9 cases, and 4 with no value); index 31% high and 76% (10 cases, and 7 with no value); dielectric constant κ 4% low and 23% (13 cases, and 1 with no value). Over amorphous materials of all sorts, they were 1% high and 2% for 50 bond lengths, and 1% high and 13% for 53 coordination numbers. The index did no better than predicting no change. No formation energy or thermal conductivity was compared.", "properties": {"Young's modulus": {"bar": "missed, with an error in a change of 31%, against a bar of 22% and 143% for predicting no change", "least_change_taken_as_resolved": "37%"}, "dielectric constant κ": {"bar": "missed, with an error in a change of 23%, against a bar of 15% and 40% for predicting no change", "least_change_taken_as_resolved": "27%"}, "mean bond length": {"bar": "missed, with an error in a change of 2.7% among films, against a bar of 2% and 22% for predicting no change", "least_change_taken_as_resolved": "4%"}, "mean coordination number": {"bar": "missed, with an error in a change of 13% (15% among films), against a bar of 10% and 69% for predicting no change", "least_change_taken_as_resolved": "17%"}}, "failed": {"refractive index": "an error in a change of 76%, against a bar of 3.5% and 18% for predicting no change"}}, "atoms_in_the_cell": {"B": 85, "H": 5, "N": 16}, "density_g_per_cm3": 2.485, "mean_coordination": 5.149, "mean_bond_length_angstrom": 1.724, "formation_energy_ev_per_atom": -0.055, "pressure_gpa": 0.737, "failures": ["It gave no elastic constants. The learned potential, which proposes the ions' moves, kept sliding into other minima."], "structure_from_the_learned_potential": {"cubic_cell_side_angstrom": 9.154, "positions_angstrom": {"B": [[8.593, 9.088, 6.462], [0.76, 7.773, 4.039], [0.787, 3.254, 7.709], [4.519, 3.996, 2.83], [8.527, 1.471, 5.604], [6.0, 0.746, 7.319], [2.54, 8.917, 4.663], [1.473, 5.907, 1.375], [2.726, 1.633, 4.167], [7.225, 2.039, 3.088], [2.821, 4.09, 5.795], [2.42, 4.89, 7.319], [5.085, 5.628, 5.617], [4.537, 1.007, 2.585], [0.372, 2.721, 0.239], [9.134, 8.832, 2.867], [0.266, 2.686, 4.753], [3.739, 6.735, 5.72], [6.125, 6.163, 3.023], [5.68, 1.297, 3.838], [3.872, 1.269, 0.071], [1.063, 8.6, 5.595], [2.972, 6.617, 7.334], [5.51, 7.969, 1.261], [5.201, 4.805, 7.276], [0.648, 5.924, 5.296], [4.574, 0.181, 6.377], [7.12, 8.19, 5.587], [8.516, 5.316, 0.575], [2.993, 0.222, 3.007], [7.612, 2.722, 4.624], [4.785, 6.507, 7.104], [6.302, 4.595, 8.566], [8.768, 1.386, 3.729], [2.278, 7.938, 8.164], [6.87, 2.435, 7.812], [3.093, 4.098, 1.059], [2.238, 5.769, 5.866], [3.845, 5.396, 8.262], [5.607, 8.869, 4.834], [3.888, 2.655, 1.879], [3.611, 5.268, 4.837], [2.09, 8.096, 0.776], [7.731, 8.039, 2.317], [0.556, 8.978, 1.162], [6.954, 2.315, 1.44], [3.71, 2.186, 7.722], [4.269, 2.387, 3.626], [7.182, 8.668, 7.47], [0.864, 8.342, 7.295], [5.704, 1.198, 5.62], [3.456, 8.744, 0.04], [7.146, 3.798, 2.287], [5.194, 1.864, 1.03], [1.14, 2.419, 3.285], [2.218, 1.155, 5.763], [1.354, 1.769, 8.248], [8.597, 5.838, 2.938], [5.471, 4.881, 0.839], [0.706, 3.573, 1.777], [8.44, 3.525, 8.262], [8.677, 8.946, 4.707], [6.632, 7.11, 7.089], [0.091, 1.043, 0.121], [1.891, 2.844, 5.174], [5.252, 1.826, 8.472], [1.746, 8.349, 2.549], [6.28, 0.894, 2.049], [0.626, 7.633, 8.995], [0.844, 2.152, 6.365], [2.615, 1.787, 2.515], [7.905, 2.183, 0.046], [8.67, 8.863, 8.278], [3.744, 3.799, 7.283], [4.581, 4.016, 5.79], [3.715, 6.304, 2.113], [7.305, 6.518, 5.512], [6.916, 2.204, 6.12], [5.444, 8.186, 7.811], [4.514, 8.424, 3.435], [2.659, 0.662, 8.044], [5.424, 2.734, 5.094], [6.142, 3.031, 0.132], [4.016, 8.205, 5.086], [7.854, 5.906, 7.284]], "H": [[1.346, 4.487, 7.861], [6.578, 4.818, 4.58], [8.526, 3.688, 4.723], [2.637, 4.812, 3.127], [2.987, 3.366, 0.137]], "N": [[7.816, 4.918, 8.468], [2.353, 6.986, 1.827], [6.271, 5.797, 4.64], [1.799, 4.547, 1.605], [0.457, 6.277, 3.864], [5.871, 4.681, 2.342], [8.478, 4.551, 2.013], [4.046, 5.305, 0.697], [7.468, 6.672, 2.625], [0.393, 6.264, 0.495], [4.843, 8.108, 0.022], [6.688, 8.715, 1.652], [4.931, 7.187, 2.476], [8.566, 5.844, 6.061], [3.353, 1.036, 6.751], [3.599, 5.154, 3.291]]}}, "structure_relaxed_by_dft": {"cubic_cell_side_angstrom": 9.154, "positions_angstrom": {"B": [[8.582, 9.063, 6.462], [0.759, 7.782, 4.062], [0.814, 3.249, 7.714], [4.421, 3.928, 2.736], [8.549, 1.45, 5.655], [6.023, 0.712, 7.32], [2.516, 8.933, 4.611], [1.438, 5.968, 1.371], [2.636, 1.646, 4.127], [7.127, 1.994, 3.17], [2.869, 4.035, 5.777], [2.454, 4.835, 7.304], [5.12, 5.608, 5.609], [4.51, 0.903, 2.657], [0.389, 2.699, 0.256], [9.119, 8.883, 2.907], [0.229, 2.706, 4.814], [3.742, 6.682, 5.694], [6.092, 6.189, 3.021], [5.596, 1.265, 3.898], [3.849, 1.348, 0.073], [1.094, 8.595, 5.578], [2.961, 6.569, 7.306], [5.508, 7.972, 1.262], [5.249, 4.792, 7.273], [0.674, 5.906, 5.257], [4.58, 0.143, 6.402], [7.123, 8.184, 5.593], [8.485, 5.383, 0.582], [2.959, 0.215, 3.01], [7.594, 2.676, 4.734], [4.785, 6.486, 7.079], [6.319, 4.691, 8.635], [8.693, 1.433, 3.78], [2.278, 7.916, 8.157], [6.873, 2.205, 7.883], [3.123, 4.259, 1.122], [2.265, 5.716, 5.838], [3.878, 5.382, 8.228], [5.551, 8.818, 4.876], [3.672, 2.693, 1.455], [3.656, 5.216, 4.81], [2.124, 8.123, 0.758], [7.711, 8.081, 2.343], [0.785, 9.153, 1.363], [6.898, 2.359, 1.523], [3.737, 2.165, 7.691], [4.23, 2.4, 3.567], [7.182, 8.566, 7.466], [0.9, 8.417, 7.26], [5.774, 1.117, 5.615], [3.477, 8.753, 0.036], [7.075, 3.917, 2.14], [5.163, 1.894, 1.015], [1.083, 2.53, 3.336], [2.189, 1.162, 5.775], [1.333, 1.722, 8.226], [8.559, 5.875, 2.909], [5.483, 5.062, 0.834], [0.722, 3.541, 1.778], [8.473, 3.524, 8.274], [8.661, 8.944, 4.728], [6.615, 7.079, 7.026], [0.094, 0.951, 0.161], [1.876, 2.846, 5.162], [5.302, 1.817, 8.463], [1.714, 8.313, 2.602], [6.206, 0.9, 2.082], [0.645, 7.679, 8.977], [0.867, 2.169, 6.368], [2.768, 1.808, 2.515], [7.899, 2.184, 0.091], [8.697, 8.838, 8.171], [3.817, 3.762, 7.256], [4.682, 3.96, 5.735], [3.68, 6.347, 2.162], [7.337, 6.496, 5.483], [6.972, 2.1, 6.236], [5.434, 8.19, 7.802], [4.511, 8.435, 3.447], [2.68, 0.644, 8.03], [5.762, 2.778, 5.041], [6.225, 3.035, 0.127], [3.969, 8.179, 5.125], [7.846, 5.85, 7.244]], "H": [[1.367, 4.498, 7.887], [6.605, 4.826, 4.508], [8.463, 3.689, 4.755], [2.569, 4.849, 3.163], [3.08, 3.244, 0.353]], "N": [[7.866, 4.919, 8.464], [2.345, 7.018, 1.846], [6.297, 5.801, 4.616], [1.776, 4.601, 1.494], [0.438, 6.266, 3.835], [5.813, 4.73, 2.324], [8.432, 4.599, 1.963], [4.035, 5.367, 0.654], [7.433, 6.706, 2.623], [0.307, 6.403, 0.559], [4.857, 8.112, 0.021], [6.676, 8.746, 1.654], [4.904, 7.207, 2.51], [8.57, 5.81, 6.021], [3.359, 1.031, 6.728], [3.548, 5.143, 3.268]]}}, "run_times": ["melt and quenches on learned NEPs in LAMMPS, and an anneal on PET-MAD-S 1.6, 6 runs (102 to 106 atoms): 6,158 to 8,318 s each on 4 vCPUs (AMD EPYC).", "r²SCAN+rVV10 relaxation in VASP, 6 runs (102 to 106 atoms): 520 to 924 s each on 16 vCPUs (AMD EPYC, Intel Xeon).", "r²SCAN response to a field in VASP, with no result, 2 runs: 1,377 to 2,545 s each on 16 vCPUs (Intel Xeon).", "r²SCAN+rVV10 elastic constants in VASP, 5 runs (102 to 104 atoms): 440 to 1,551 s each on 16 vCPUs (AMD EPYC, Intel Xeon).", "HSE06 levels in VASP, 4 runs (102 to 104 atoms): 33 to 65 s each on 16 vCPUs (AMD EPYC, Intel Xeon).", "r²SCAN optical spectrum in VASP, 4 runs (102 to 104 atoms): 134 to 376 s each on 16 vCPUs (AMD EPYC, Intel Xeon).", "r²SCAN response to a field in VASP, 2 runs (102 to 104 atoms): 777 to 1,132 s each on 16 vCPUs (AMD EPYC).", "r²SCAN+rVV10 force constants in VASP, 2 runs (102 to 104 atoms): 578 to 610 s each on 16 vCPUs (AMD EPYC).", "r²SCAN+rVV10 elastic constants in VASP, with no result: 331 s on 16 vCPUs (Intel Xeon)."]}